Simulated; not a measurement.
{"formula": "C15H11NS", "space_group": "Cmc2_1", "property": "orbital make-up of the electronic states", "method": {"name": "r²SCAN+rVV10, with Löwdin's projections of the states", "program": "our DFT code", "known_error": "In our tests on 61 crystals, our DFT code and VASP agreed within 0.05 eV on a centre and 1 point on a share nine times in ten, but another choice of orbitals often changes a share by 10 to 60% of itself, and typically moves a centre by 0.1 eV, or by 0.3 for an early metal's d and 0.7 for a metal's p."}, "notes": ["Our DFT code projects the states on free atoms' orbitals, made orthogonal by Löwdin's method, and our own script averages over energy, so counts and shares are approximate.", "A shell's centre is the mean energy of the middle 80% of its filled states, over all its element's atoms, and its marks are the means around their 10% and 90% points. Its count includes its share of the bonds, so a formally empty shell has one too.", "Energies are from the valence-band top, and states are counted down to −12 eV. A shell may have gaps between its marks, so its centre is a mean and needn't be a level. Weight in a distant band can pull a mark far out, and the centre too.", "The shares of the highest filled and the lowest empty state are means over any states that are degenerate with them. Those within 0.3 eV can differ, since a flatter band nearby can outweigh that state.", "The rest of the states lies in shells that aren't named, such as most elements' outer s, or in no orbital, as between the atoms.", "The remaining notes are on the crystal's structure and ground state.", "In a crystal of molecules, the gap in r²SCAN+rVV10 was typically 35 to 45% narrower than by G₀W₀ in our tests."], "caution": "Some of these results are doubtful; see the notes after them.", "values": {"filled_shells": {"C 2p": {"electrons_per_atom": 2.7, "centre_eV": -5.44, "lower_mark_eV": -9.2, "upper_mark_eV": -2.0}, "H 1s": {"electrons_per_atom": 0.6, "centre_eV": -6.48, "lower_mark_eV": -9.6, "upper_mark_eV": -4.1}, "N 2p": {"electrons_per_atom": 2.8, "centre_eV": -6.44, "lower_mark_eV": -10.0, "upper_mark_eV": -0.6}, "S 3p": {"electrons_per_atom": 3.8, "centre_eV": -3.98, "lower_mark_eV": -7.7, "upper_mark_eV": -0.8}}, "shares_within_0.3_eV_of_the_valence_band_top_percent": {"C 2p": 57, "N 2p": 21, "S 3p": 18, "H 1s": 2, "the rest": 3}, "shares_within_0.3_eV_of_the_conduction_band_bottom_percent": {"C 2p": 87, "S 3p": 3, "H 1s": 1, "the rest": 9}, "shares_of_the_highest_filled_state_percent": {"C 2p": 56, "N 2p": 21, "S 3p": 19, "H 1s": 2, "the rest": 2}, "shares_of_the_lowest_empty_state_percent": {"C 2p": 85, "S 3p": 4, "H 1s": 2, "the rest": 10}}, "structure": {"cell": {"a": 14.487, "b": 10.487, "c": 7.268}, "sites": [["C", "4a", 0, 0.0337, -0.0014], ["C", "4a", 0, 0.0814, 0.5], ["C", "4a", 0, 0.1719, 0.9932], ["C", "8b", 0.085, 0.2762, 0.5036], ["C", "8b", 0.0931, 0.3983, 0.4275], ["C", "8b", 0.1611, 0.2201, 0.588], ["C", "8b", 0.1776, 0.4616, 0.4342], ["C", "8b", 0.2459, 0.2823, 0.5896], ["C", "8b", 0.2543, 0.4026, 0.5114], ["H", "4a", 0, 0.2142, 0.1306], ["H", "8b", 0.0606, 0.208, 0.9199], ["H", "8b", 0.1535, 0.127, 0.6506], ["H", "8b", 0.1832, 0.4438, 0.8748], ["H", "8b", 0.1797, 0.0488, 0.0106], ["H", "8b", 0.1954, 0.2637, 0.1539], ["N", "4a", 0, 0.2097, 0.4912], ["S", "4a", 0, 0.4692, 0.3111]], "relaxed_in": "r²SCAN+rVV10", "starting_structure": "a measured one from the Crystallography Open Database"}, "ground_state": {"method": "r²SCAN+rVV10", "program": "our DFT code", "energy_above_hull_meV_per_atom": 261, "magnetic_order": "none"}, "notes_on_the_results": {"notes": ["What a shell has below the lowest energy that is counted, as in the 2s bands of N, O and F, is left out, so its count can be short. That limit may run through a band here, so the marks and centres of N 2p may depend on it."]}, "run_times": {"this_property": ["Our DFT code, r²SCAN+rVV10 single point with density of states (56 atoms, 36 k-points, 392-point k-mesh for the density of states): 1.9 min on 16 vCPUs (AMD EPYC)."]}}